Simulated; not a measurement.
{"formula": "Sc2Pd8Te", "space_group": "P4/mmm", "property": "relaxed structure and formation energy", "method": {"name": "r²SCAN", "program": "dft", "known_error": "On alloys and other crystals with few anions or none in our tests, it missed measured formation enthalpies by 0.05 eV per atom and volumes by 1.5% on average. Its competing phases and elements may have used any of our builds. Put on one zero, their energies agreed within 0.13 meV per atom in nine of ten, but about one magnetic run in fifty ended in another state."}, "notes": ["A learned potential took the relaxation's first steps, and DFT finished it. No distortion of lower symmetry was looked for, except any that an order of spins or orbitals brings, so the crystal may be unstable against one.", "The values with spin–orbit coupling rest on a further run, with no atom moved. All the others leave it out.", "The hull is built from a list of measured and predicted phases of these elements, in the same method. Most of those were relaxed by a learned potential and then loosely by DFT, which in a few left the potential's cell as it was.", "In our tests the cohesive energies of 22 transition metals missed by 0.4 eV per atom on average, and a compound carries its elements' errors in proportion.", "The states at the Fermi level are averaged over about 0.1 eV.", "A label such as Pd1 counts that element's sites, in the structure's order.", "The formation energy is relative to hcp Sc (ferromagnetic in r²SCAN, unlike the real metal; the moments lower that metal by about 40 meV per Sc atom), fcc Pd (ferromagnetic in r²SCAN, unlike the real metal; the moments lower that metal by about 10 meV per Pd atom) and trigonal Te.", "Our list of phases has no other structure of this formula, so none was compared."], "values": {"formation_energy_eV_per_atom": -0.74, "energy_above_hull_meV_per_atom": 0, "cohesive_energy_eV_per_atom": 4.66, "band_gap_eV": 0.0, "states_at_fermi_level_per_eV_per_atom": 0.27, "unenhanced_sommerfeld_coefficient_mJ_per_K2_per_mol_of_atoms": 0.63, "density_g_per_cm3": 9.65, "volume_Å3_per_atom": 16.72, "magnetic_order": "none", "formation_energy_with_spin_orbit_eV_per_atom": -0.734, "band_gap_with_spin_orbit_eV": 0.0, "states_at_fermi_level_with_spin_orbit_per_eV_per_atom": 0.27, "dimensions_of_bonding": 3, "is_polar": false, "nearest_neighbours_Å": {"Pd–Te": 2.68, "Sc–Pd": 2.78, "Pd–Pd": 2.8}, "neighbours": {"Sc": "12 Pd (4 at 2.78, 4 at 2.83 and 4 at 2.85 Å) [cuboctahedron]", "Pd1": "4 Sc at 2.78 Å and 8 Pd (4 at 2.81 and 4 at 2.85 Å) [cuboctahedron]", "Pd2": "8 Pd (4 at 2.80 and 4 at 2.81 Å) and 4 Sc at 2.85 Å [cuboctahedron]", "Pd3": "2 Te at 2.68 Å, 6 Pd (2 at 2.80 and 4 at 2.85 Å) and 2 Sc at 2.83 Å", "Te": "8 Pd at 2.68 Å [distorted TePd₈ cube]"}, "shortest_distances_of_other_pairs_Å": {"Sc–Sc": 3.83}, "lowest_mixture_of_other_formulas": [{"formula": "ScPd3", "space_group": "Pm-3m", "share_of_atoms": 0.636, "formation_energy_eV_per_atom": -0.867, "structure_is_from": "the Materials Project"}, {"formula": "Pd3Te2", "space_group": "R32", "share_of_atoms": 0.227, "formation_energy_eV_per_atom": -0.398, "structure_is_from": "OQMD"}, {"formula": "ScPd5", "space_group": "Cmmm", "share_of_atoms": 0.136, "formation_energy_eV_per_atom": -0.607, "structure_is_from": "OQMD"}], "energy_above_that_mixture_meV_per_atom": -15}, "structure": {"cell": {"a": 4.027, "c": 11.342}, "sites": [["Sc", "2g", 0, 0, 0.3313], ["Pd", "2e", 0, 0.5, 0.5], ["Pd", "2h", 0.5, 0.5, 0.3272], ["Pd", "4i", 0, 0.5, 0.1559], ["Te", "1c", 0.5, 0.5, 0]], "relaxed_in": "r²SCAN", "before_relaxation": {"source": "a calculated one, made by putting other elements into a structure from the Materials Project or the Crystallography Open Database and relaxing it with the learned potential PET-OMat", "space_group": "P4/mmm", "cell": {"a": 4.057, "c": 11.455}, "sites": [["Sc", "2g", 0, 0, 0.3303], ["Pd", "2e", 0, 0.5, 0.5], ["Pd", "2h", 0.5, 0.5, 0.3279], ["Pd", "4i", 0, 0.5, 0.1558], ["Te", "1c", 0.5, 0.5, 0]]}}, "notes_on_the_results": {"notes": ["The relaxed crystal is itself among the listed phases, one built by analogy with a form of Pd₈In₂Se.", "No lower state came from starting with parallel spins."]}, "run_times": {"relaxation_and_ground_state": ["The learned potential PET-MAD, first guess at the structure, which DFT may not use (11 atoms): 12 s on 4 vCPUs (Intel Xeon).", "r²SCAN single point, 5 runs (11 atoms): from 10 s (243 k-points, light settings) to 18 s (243 k-points, spin-polarised, light settings) on 4 vCPUs (AMD EPYC), summing to 73 s.", "r²SCAN relaxation (11 atoms, 196 k-points, 6 steps): 11 s on 16 vCPUs (AMD EPYC).", "r²SCAN single point with band energies (11 atoms, 256 k-points, bands at 115 k-points): 15 s on 16 vCPUs (AMD EPYC).", "r²SCAN single point with density of states (11 atoms, 147 k-points, 1,176-point k-mesh for the density of states): 11 s on 16 vCPUs (AMD EPYC).", "r²SCAN+SOC single point with density of states (11 atoms, 147 k-points, 1,176-point k-mesh for the density of states): 29 s on 16 vCPUs (AMD EPYC).", "Together these used 23 vCPU-minutes."]}}